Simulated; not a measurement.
{"conductor": "TaSi2 (C40)", "space_group": "P6_222 (180)", "shape": "a free-standing wire along [2-1-10]", "atoms_in_the_bare_cut's_repeat": "Ta2Si4", "nominal_diameter_nm_at_r²SCAN's_lattice": 0.48, "series": ["The wires of TaSi2 (C40) along [2-1-10]"], "about": "The ballistic conductance counts the channels that are open along the current, with the atoms at rest. It's the most that this perfect periodic structure could pass, with ideal contacts, and isn't a resistivity: a real line conducts far less once it's longer than a mean free path, and roughness can scatter its surface's states most.", "method": "Plane-wave PAW DFT in VASP, in r²SCAN, PBEsol, RPBE and PBEsol+SOC, at 450 eV, with the datasets Si and Ta_pv, about 11 Å of vacuum and no dipole correction. The structure is r²SCAN's, and in PBEsol and RPBE it's scaled evenly to that method's own bulk volume, without being relaxed again. PBEsol+SOC adds spin–orbit coupling to PBEsol's converged potential, without further self-consistency. The self-consistent run, which gives the work function, has a Gaussian smearing of 0.06 eV, and k-points that span 60 Å or more. In its fixed potential we took the bands and their slopes at 58 k-points in r²SCAN, on a mesh that is 5 times as fine near the Fermi level. Our own script then continued each level linearly across its cell of that mesh, found the chemical potential at 300 K, and averaged the number of open channels over the electrons' energies. The bulk's values are calculated likewise, along the same direction. The nominal diameter and cross-section are those of a cylinder that holds the conductor's atoms at the bulk's mean volume for an atom. The excess energy is at 0 K, over as much of the bulk crystal as its atoms make. 1 fΩ m² is 10⁻¹⁵ Ω m², and one quantum is 77.5 µS.", "structure_found_by": "Of the round cuts of about this diameter through the crystal, we took the one that breaks the fewest bonds for its girth and keeps near the formula, by a count of bonds and not by DFT. It keeps r²SCAN's bulk lattice along its axis, in the shortest repeat. PBEsol relaxed all its atoms, both as cut and from a shaken start with no symmetry. The shaken one ended 1.322 eV lower, and r²SCAN then relaxed that. Longer repeats and other packings weren't searched, so it needn't be the lowest form, and a real wire might reconstruct or break up. r²SCAN's relaxation has 0.1 eV of smearing, and k-points that span 80 Å or more. With those it also tried a start with parallel moments and one with mixed signs. No moment of 0.1 μB stayed that lowers the cell by 3 meV, so the final runs start with no spin. r²SCAN was also searched again with its final run's settings, from parallel and mixed moments, and the lowest settled state is taken if it's over 3 meV lower, in that method alone and with no further relaxation.", "tests": "Our sums gave free electrons' exact conductance within 1% in one, two and three dimensions, but they can miscount at a node or a small gap, usually upwards, unless the mesh there is very fine. Several metals' bulk conductances are within about 1% of those that a second code, our DFT code, gave by another method, and CoSi's and CuAl2's within 3%. A finer mesh moved most tested bulks' by at most about 1%. In six wires, of Cu, Ru, Mo, NiAl, CoSi and NbAs, a cutoff of 600 eV, 5 Å more vacuum or denser k-points in the self-consistent run moved r²SCAN's conductance by at most 1.3%, its excess energy by 0.2% and its work function by 0.09 eV (2%). Two other settings matter more. ", "lab_check": "The conductance hasn't been checked against measurements. The work functions missed our check, on 24 clean faces of ten elements, in films of 1.5 nm or more, against Derry, Kern and Worth's recommended values (as arXiv:1902.07811 quotes them). On average r²SCAN's were 0.28 eV (5.9%) off, PBEsol's 0.20 eV (4.2%) and RPBE's 0.41 eV (8.7%), mostly too low, where our mark was 5%. Their changes between faces were 38 to 43% off, against a mark of 35%, though about 89% had the right sign.", "doubts": ["Some of these results are doubtful; see the notes after them."], "results": {"r²SCAN": {"ballistic_conductance_along": {"[2-1-10]": {"in_quanta_of_2e2_over_h": 0.104, "per_area_of_the_cross_section_per_fOhm_m2": 0.0445, "the_bulk's_per_fOhm_m2": 0.373, "over_the_bulk's": 0.119, "quanta_with_the_chemical_potential_shifted_by_eV": {"-0.2": 0.993, "-0.1": 0.797, "+0.1": 0.836, "+0.2": 3.49}, "conductivity_over_the_bulk's_if_all_states_had_one_lifetime": 0.104}}, "gap_eV": 0.17, "density_of_states_at_the_chemical_potential_per_eV_and_atom_of_the_conductor": 0.0532, "the_bulk's_density_of_states": 0.301, "work_function_eV": 4.34, "excess_energy_eV_per_atom": 1.475, "excess_energy_per_nominal_surface_J_m2": 1.97}, "PBEsol": {"lengths_scaled_by": 0.9975, "ballistic_conductance_along": {"[2-1-10]": {"in_quanta_of_2e2_over_h": 0.78, "per_area_of_the_cross_section_per_fOhm_m2": 0.335, "the_bulk's_per_fOhm_m2": 0.374, "over_the_bulk's": 0.897, "quanta_with_the_chemical_potential_shifted_by_eV": {"-0.2": 0.999, "-0.1": 0.982, "+0.1": 2.45, "+0.2": 2.99}, "conductivity_over_the_bulk's_if_all_states_had_one_lifetime": 0.803}}, "gap_eV": 0.05, "density_of_states_at_the_chemical_potential_per_eV_and_atom_of_the_conductor": 0.359, "the_bulk's_density_of_states": 0.326, "work_function_eV": 4.38, "excess_energy_eV_per_atom": 1.638, "excess_energy_per_nominal_surface_J_m2": 2.19}, "RPBE": {"lengths_scaled_by": 1.0097, "ballistic_conductance_along": {"[2-1-10]": {"in_quanta_of_2e2_over_h": 0.449, "per_area_of_the_cross_section_per_fOhm_m2": 0.188, "the_bulk's_per_fOhm_m2": 0.37, "over_the_bulk's": 0.51, "quanta_with_the_chemical_potential_shifted_by_eV": {"-0.2": 0.998, "-0.1": 0.955, "+0.1": 2.09, "+0.2": 3.36}, "conductivity_over_the_bulk's_if_all_states_had_one_lifetime": 0.47}}, "gap_eV": 0.09, "density_of_states_at_the_chemical_potential_per_eV_and_atom_of_the_conductor": 0.229, "the_bulk's_density_of_states": 0.338, "work_function_eV": 4.23, "excess_energy_eV_per_atom": 1.305, "excess_energy_per_nominal_surface_J_m2": 1.71}, "PBEsol+SOC": {"lengths_scaled_by": 0.9975, "ballistic_conductance_along": {"[2-1-10]": {"in_quanta_of_2e2_over_h": 0.705, "per_area_of_the_cross_section_per_fOhm_m2": 0.303, "the_bulk's_per_fOhm_m2": 0.372, "over_the_bulk's": 0.816, "quanta_with_the_chemical_potential_shifted_by_eV": {"-0.2": 0.999, "-0.1": 0.976, "+0.1": 2.36, "+0.2": 2.98}, "conductivity_over_the_bulk's_if_all_states_had_one_lifetime": 0.702}}, "gap_eV": 0.06, "density_of_states_at_the_chemical_potential_per_eV_and_atom_of_the_conductor": 0.338, "the_bulk's_density_of_states": 0.339}}, "agreement_on_the_conductance_per_area": {"[2-1-10]": {"range_across_methods_as_percent_of_their_mean": 133, "it_is": "below the bulk's in every method"}}, "inside_the_wire": {"about": "In r²SCAN.", "a_bond_joins_atoms_of_the_ideal_cut_within_A": 3.13, "percent_of_the_bulk's_bonds_lost": 53, "mean_change_in_a_bond's_length_percent": -2.4, "widest_distance_across_between_nuclei_A": 3.2, "percent_of_atoms_that_lost_a_bond": 100}, "structure_in_r²SCAN": {"repeat_A": [[4.7827, 0.0, 0.0]], "currents'_directions": {"[2-1-10]": [1.0, 0.0, 0.0]}, "atoms_A": [["Ta", 4.232, 3.627, 7.385], ["Ta", 0.561, 3.677, 5.187], ["Si", 1.744, 2.404, 7.283], ["Si", 3.049, 2.451, 5.233], ["Si", 3.052, 4.904, 5.292], ["Si", 1.742, 4.857, 7.337]]}, "notes_on_the_results": {"doubts": ["An atom moved by 0.6 Å from the ideal cut, so this has partly rebuilt itself, and may no longer have the named faces or the crystal's packing.", "In r²SCAN, PBEsol, RPBE and PBEsol+SOC it has a gap, so only thermal carriers conduct, and their number is very unsure, as these functionals usually underestimate gaps. The work function is then counted from within that gap."]}, "run_times": ["r²SCAN relaxation of a bulk crystal, in VASP, 2 runs (9 atoms): 101 to 241 s each on 16 vCPUs (AMD EPYC).", "r²SCAN bands of a bulk crystal, in VASP (9 atoms): 383 s on 32 vCPUs (Intel Xeon).", "PBEsol relaxation of a bulk crystal, in VASP, 2 runs (9 atoms): 39 to 92 s each on 16 vCPUs (AMD EPYC).", "PBEsol bands of a bulk crystal, in VASP (9 atoms): 187 s on 32 vCPUs (AMD EPYC).", "RPBE relaxation of a bulk crystal, in VASP, 2 runs (9 atoms): 45 to 143 s each on 16 vCPUs (AMD EPYC, Intel Xeon).", "RPBE bands of a bulk crystal, in VASP (9 atoms): 181 s on 32 vCPUs (AMD EPYC).", "PBEsol bands with spin–orbit coupling of a bulk crystal, in VASP (9 atoms): 596 s on 32 vCPUs (AMD EPYC).", "PBEsol relaxation of a wire, in VASP, 2 runs (6 atoms): 60 to 128 s each on 16 vCPUs (AMD EPYC).", "r²SCAN relaxation of a wire, in VASP (6 atoms): 139 s on 16 vCPUs (AMD EPYC).", "r²SCAN single point of a wire, in VASP, 4 runs (6 atoms): 164 to 204 s each on 16 vCPUs (AMD EPYC, Intel Xeon).", "r²SCAN bands of a wire, in VASP (6 atoms): 268 s on 16 vCPUs (AMD EPYC).", "r²SCAN single point of a bulk crystal, in VASP (9 atoms): 495 s on 16 vCPUs (AMD EPYC).", "PBEsol bands of a wire, in VASP (6 atoms): 133 s on 16 vCPUs (AMD EPYC).", "PBEsol single point of a bulk crystal, in VASP (9 atoms): 226 s on 16 vCPUs (AMD EPYC).", "RPBE bands of a wire, in VASP (6 atoms): 118 s on 16 vCPUs (AMD EPYC).", "RPBE single point of a bulk crystal, in VASP (9 atoms): 144 s on 16 vCPUs (Intel Xeon).", "PBEsol bands with spin–orbit coupling of a wire, in VASP (6 atoms): 470 s on 16 vCPUs (AMD EPYC)."]}